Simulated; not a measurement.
{"series": "A molecule breaks one of a surface atom's bonds (the etchant: NF₃; the proton's relay: none; the atom's end groups: Cl; the atom's bonds to the solid: 3; the kind of bond: one to the solid)", "what_changes": "the surface and its site, and where an atom has unlike bonds the one that breaks", "about": "These values are gathered from the members' own records, and the series may have further members that aren't given here. A pair of members is compared in the methods that have both. The methods disagree on it if two put it in opposite orders, each by more than any stated margin, and it's otherwise too close to tell if one is within that margin. Signs are counted likewise. A percentage is null where the mean size is within the margin. Agreement between methods doesn't show that they're right.", "quantities": [{"quantity": "the adsorption energy, in eV", "methods_and_checks": [{"for": ["Si(100)-(2×1), with one Cl on each dimer atom; site 1; (*Si)₂(*SiCl)SiCl; bond to *Si (a back bond)"], "about": "Plane-wave PAW DFT on slabs in VASP 6.6.1, with no zero-point terms. A learned potential proposed the structures, r²SCAN+rVV10 converged them, and any other method is a single point on those. Where 17 saddles from the same search were set against experiments, mostly for small molecules on silicon and metals, r²SCAN+rVV10's energy from the gas was off by 0.38 eV on average (70% of their mean size), and too low in 16. Against seven measured activation energies of eliminations from silanes, halodisilanes and germanes in the gas, r²SCAN+rVV10 with zero-point terms was off by 0.18 eV on average (8%), and missed our mark on the changes between like reactions (0.28 eV off, or about 100% of their mean size). On those molecules ωB97M-V (7%) and CCSD(T) (5%) met our marks. The highest step of one atom's removal didn't predict the measured activation energies of eight whole etches of Si and SiO₂, and missed our mark. Three of those, all by halogens or their atoms, had a stage for which no path to a stable product was found, and the other five were off by 0.8 eV on average (about 80%). These checks, and any counts of repeated searches, are from calculations in our DFT code, another code. The quickest 26 of 28 steps that were searched afresh in both codes had the same sort of outcome, though in one a search found only a part of the path. Their r²SCAN+rVV10 barriers and other energies differed by a mean 0.018 eV (under 2%), and by at most 0.05 eV but for two reaction energies (0.13 and 0.28 eV), whose searches probably found different products. The other 2 weren't compared. RPBE has no dispersion term, so can put a state that dispersion binds, as it does a large adsorbed molecule, far too high. The methods' agreement is therefore also counted without it."}, {"for": ["Si(100)-(2×1), with one Cl on each dimer atom; site 1; (*Si)₂(*SiCl)SiCl; bond to *SiCl (a dimer bond)"], "about": "Plane-wave PAW DFT on slabs in VASP 6.6.1, with no zero-point terms. A learned potential proposed the structures, r²SCAN+rVV10 converged them, and any other method is a single point on those. Where 17 saddles from the same search were set against experiments, mostly for small molecules on silicon and metals, r²SCAN+rVV10's energy from the gas was off by 0.38 eV on average (70% of their mean size), and too low in 16. Against seven measured activation energies of eliminations from silanes, halodisilanes and germanes in the gas, r²SCAN+rVV10 with zero-point terms was off by 0.18 eV on average (8%), and missed our mark on the changes between like reactions (0.28 eV off, or about 100% of their mean size). On those molecules ωB97M-V (7%) and CCSD(T) (5%) met our marks. The highest step of one atom's removal didn't predict the measured activation energies of eight whole etches of Si and SiO₂, and missed our mark. Three of those, all by halogens or their atoms, had a stage for which no path to a stable product was found, and the other five were off by 0.8 eV on average (about 80%). These checks, and any counts of repeated searches, are from calculations in our DFT code, another code. The quickest 26 of 28 steps that were searched afresh in both codes had the same sort of outcome, though in one a search found only a part of the path. Their r²SCAN+rVV10 barriers and other energies differed by a mean 0.018 eV (under 2%), and by at most 0.05 eV but for two reaction energies (0.13 and 0.28 eV), whose searches probably found different products. The other 2 weren't compared. RPBE has no dispersion term, so can put a state that dispersion binds, as it does a large adsorbed molecule, far too high. The methods' agreement is therefore also counted without it. A value “on a cluster” is a hybrid's on the slab, corrected to the named method on a cluster that is cut from it, and so isn't independent of that hybrid's."}], "members": [{"member": "Si(100)-(2×1), with one Cl on each dimer atom; site 1; (*Si)₂(*SiCl)SiCl; bond to *Si (a back bond)", "note": "Its own record lists a doubt. A search for the etchant's first reaction there has a record of its own.", "r²SCAN+rVV10": -0.17, "HSE06-D3(BJ)": -0.11, "rev-vdW-DF2": -0.14, "RPBE": 0.09}, {"member": "Si(100)-(2×1), with one Cl on each dimer atom; site 1; (*Si)₂(*SiCl)SiCl; bond to *SiCl (a dimer bond)", "note": "Its own record lists a doubt. One of its states has no gap, and so no true spin state.", "r²SCAN+rVV10": -0.14, "HSE06-D3(BJ)": -0.09, "rev-vdW-DF2": -0.11, "RPBE": 0.08, "ωB97M-V on a cluster": -0.1}], "agreement": {"margin": 0.03, "all methods but RPBE and ωB97M-V on a cluster": {"on_each_member's_sign": {"agree": 2, "disagree": 0}, "on_each_pair's_order": {"agree": 0, "disagree": 0, "too_close_to_tell": 1}}, "all methods": {"on_each_member's_sign": {"agree": 0, "disagree": 2}, "on_each_pair's_order": {"agree": 0, "disagree": 0, "too_close_to_tell": 1}}, "HSE06-D3(BJ) against r²SCAN+rVV10": {"on_each_member's_sign": {"agree": 2, "disagree": 0}, "on_each_pair's_order": {"agree": 0, "disagree": 0, "too_close_to_tell": 1}, "mean_difference": 0.055, "mean_absolute_difference_as_percent_of_the_mean_size": 35.5, "mean_absolute_difference_in_changes_between_members_as_percent_of_their_mean_size": null}, "rev-vdW-DF2 against r²SCAN+rVV10": {"on_each_member's_sign": {"agree": 2, "disagree": 0}, "on_each_pair's_order": {"agree": 0, "disagree": 0, "too_close_to_tell": 1}, "mean_difference": 0.03, "mean_absolute_difference_as_percent_of_the_mean_size": 19.4, "mean_absolute_difference_in_changes_between_members_as_percent_of_their_mean_size": null}, "RPBE against r²SCAN+rVV10": {"on_each_member's_sign": {"agree": 0, "disagree": 2}, "on_each_pair's_order": {"agree": 0, "disagree": 0, "too_close_to_tell": 1}, "mean_difference": 0.24, "mean_absolute_difference_as_percent_of_the_mean_size": 154.8, "mean_absolute_difference_in_changes_between_members_as_percent_of_their_mean_size": null}}}, {"quantity": "the reaction energy, in eV", "methods_and_checks": [{"for": ["Si(100)-(2×1), with one Cl on each dimer atom; site 1; (*Si)₂(*SiCl)SiCl; bond to *Si (a back bond)"], "about": "Plane-wave PAW DFT on slabs in VASP 6.6.1, with no zero-point terms. A learned potential proposed the structures, r²SCAN+rVV10 converged them, and any other method is a single point on those. Where 17 saddles from the same search were set against experiments, mostly for small molecules on silicon and metals, r²SCAN+rVV10's energy from the gas was off by 0.38 eV on average (70% of their mean size), and too low in 16. Against seven measured activation energies of eliminations from silanes, halodisilanes and germanes in the gas, r²SCAN+rVV10 with zero-point terms was off by 0.18 eV on average (8%), and missed our mark on the changes between like reactions (0.28 eV off, or about 100% of their mean size). On those molecules ωB97M-V (7%) and CCSD(T) (5%) met our marks. The highest step of one atom's removal didn't predict the measured activation energies of eight whole etches of Si and SiO₂, and missed our mark. Three of those, all by halogens or their atoms, had a stage for which no path to a stable product was found, and the other five were off by 0.8 eV on average (about 80%). These checks, and any counts of repeated searches, are from calculations in our DFT code, another code. The quickest 26 of 28 steps that were searched afresh in both codes had the same sort of outcome, though in one a search found only a part of the path. Their r²SCAN+rVV10 barriers and other energies differed by a mean 0.018 eV (under 2%), and by at most 0.05 eV but for two reaction energies (0.13 and 0.28 eV), whose searches probably found different products. The other 2 weren't compared. RPBE has no dispersion term, so can put a state that dispersion binds, as it does a large adsorbed molecule, far too high. The methods' agreement is therefore also counted without it."}, {"for": ["Si(100)-(2×1), with one Cl on each dimer atom; site 1; (*Si)₂(*SiCl)SiCl; bond to *SiCl (a dimer bond)"], "about": "Plane-wave PAW DFT on slabs in VASP 6.6.1, with no zero-point terms. A learned potential proposed the structures, r²SCAN+rVV10 converged them, and any other method is a single point on those. Where 17 saddles from the same search were set against experiments, mostly for small molecules on silicon and metals, r²SCAN+rVV10's energy from the gas was off by 0.38 eV on average (70% of their mean size), and too low in 16. Against seven measured activation energies of eliminations from silanes, halodisilanes and germanes in the gas, r²SCAN+rVV10 with zero-point terms was off by 0.18 eV on average (8%), and missed our mark on the changes between like reactions (0.28 eV off, or about 100% of their mean size). On those molecules ωB97M-V (7%) and CCSD(T) (5%) met our marks. The highest step of one atom's removal didn't predict the measured activation energies of eight whole etches of Si and SiO₂, and missed our mark. Three of those, all by halogens or their atoms, had a stage for which no path to a stable product was found, and the other five were off by 0.8 eV on average (about 80%). These checks, and any counts of repeated searches, are from calculations in our DFT code, another code. The quickest 26 of 28 steps that were searched afresh in both codes had the same sort of outcome, though in one a search found only a part of the path. Their r²SCAN+rVV10 barriers and other energies differed by a mean 0.018 eV (under 2%), and by at most 0.05 eV but for two reaction energies (0.13 and 0.28 eV), whose searches probably found different products. The other 2 weren't compared. RPBE has no dispersion term, so can put a state that dispersion binds, as it does a large adsorbed molecule, far too high. The methods' agreement is therefore also counted without it. A value “on a cluster” is a hybrid's on the slab, corrected to the named method on a cluster that is cut from it, and so isn't independent of that hybrid's."}], "members": [{"member": "Si(100)-(2×1), with one Cl on each dimer atom; site 1; (*Si)₂(*SiCl)SiCl; bond to *Si (a back bond)", "note": "Its own record lists a doubt. A search for the etchant's first reaction there has a record of its own. It's to the lowest product found. The first search's product gives -1.33 eV in r²SCAN+rVV10.", "r²SCAN+rVV10": -1.9, "HSE06-D3(BJ)": -1.47, "rev-vdW-DF2": -1.73, "RPBE": -0.3}, {"member": "Si(100)-(2×1), with one Cl on each dimer atom; site 1; (*Si)₂(*SiCl)SiCl; bond to *SiCl (a dimer bond)", "note": "Its own record lists a doubt. One of its states has no gap, and so no true spin state. It's to the lowest product found. The path's own is -2.09 eV in r²SCAN+rVV10. ", "r²SCAN+rVV10": -2.75, "HSE06-D3(BJ)": -2.4, "rev-vdW-DF2": -2.48, "RPBE": -1.09}], "agreement": {"margin": 0.03, "all methods but RPBE": {"on_each_member's_sign": {"agree": 2, "disagree": 0}, "on_each_pair's_order": {"agree": 1, "disagree": 0}}, "all methods": {"on_each_member's_sign": {"agree": 2, "disagree": 0}, "on_each_pair's_order": {"agree": 1, "disagree": 0}}, "HSE06-D3(BJ) against r²SCAN+rVV10": {"on_each_member's_sign": {"agree": 2, "disagree": 0}, "on_each_pair's_order": {"agree": 1, "disagree": 0}, "mean_difference": 0.39, "mean_absolute_difference_as_percent_of_the_mean_size": 16.8, "mean_absolute_difference_in_changes_between_members_as_percent_of_their_mean_size": 9.4}, "rev-vdW-DF2 against r²SCAN+rVV10": {"on_each_member's_sign": {"agree": 2, "disagree": 0}, "on_each_pair's_order": {"agree": 1, "disagree": 0}, "mean_difference": 0.22, "mean_absolute_difference_as_percent_of_the_mean_size": 9.5, "mean_absolute_difference_in_changes_between_members_as_percent_of_their_mean_size": 11.8}, "RPBE against r²SCAN+rVV10": {"on_each_member's_sign": {"agree": 2, "disagree": 0}, "on_each_pair's_order": {"agree": 1, "disagree": 0}, "mean_difference": 1.63, "mean_absolute_difference_as_percent_of_the_mean_size": 70.1, "mean_absolute_difference_in_changes_between_members_as_percent_of_their_mean_size": 7.1}}}]}